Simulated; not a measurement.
{"formula": "ScFeCoSi2", "space_group": "I-4m2", "property": "relaxed structure and formation energy", "method": {"name": "r²SCAN", "program": "dft", "known_error": "On alloys and other crystals with few anions or none in our tests, it missed measured formation enthalpies by 0.05 eV per atom and volumes by 1.5% on average. Its competing phases and elements may have used any of our builds. Put on one zero, their energies agreed within 0.13 meV per atom in nine of ten, but about one magnetic run in fifty ended in another state."}, "notes": ["A learned potential took the relaxation's first steps, and DFT finished it. No distortion of lower symmetry was looked for, except any that an order of spins or orbitals brings, so the crystal may be unstable against one.", "The hull is built from a list of measured and predicted phases of these elements, in the same method. Most of those were relaxed by a learned potential and then loosely by DFT, which in a few left the potential's cell as it was.", "In our tests the cohesive energies of 22 transition metals missed by 0.4 eV per atom on average, and a compound carries its elements' errors in proportion.", "The states at the Fermi level are averaged over about 0.1 eV.", "Our list of phases has no other structure of this formula, so none was compared.", "r²SCAN puts the magnetic metals Cr, Fe and Co too low in energy beside many of their compounds, so one that has been made can seem unstable, most of all where that element is among its competing phases. In our tests, the formation energies of CoSb, Co₂P, Zr₂Co, HfCo₂, FeGe, FeSi and Cr₃Si lay about 0.1 to 0.2 eV per atom above measured ones, but those of Pt's alloys with Cr or Fe (CrPt₃, FePt, FePt₃ and Fe₃Pt) lay about as far below."], "structure": {"cell": {"a": 3.813, "c": 9.321}, "sites": [["Sc", "2a", 0, 0, 0], ["Fe", "2c", 0, 0.5, 0.25], ["Co", "2d", 0, 0.5, 0.75], ["Si", "4e", 0, 0, 0.3713]], "relaxed_in": "r²SCAN", "before_relaxation": {"source": "a calculated one from the Alexandria database", "space_group": "I-4m2", "cell": {"a": 3.833, "c": 9.4}, "sites": [["Sc", "2a", 0, 0, 0], ["Fe", "2c", 0, 0.5, 0.25], ["Co", "2d", 0, 0.5, 0.75], ["Si", "4e", 0, 0, 0.3726]]}}, "values": {"formation_energy_eV_per_atom": -0.593, "energy_above_hull_meV_per_atom": 51, "cohesive_energy_eV_per_atom": 5.14, "band_gap_eV": 0.0, "states_at_fermi_level_per_eV_per_atom": 0.43, "unenhanced_sommerfeld_coefficient_mJ_per_K2_per_mol_of_atoms": 1.01, "density_g_per_cm3": 5.29, "volume_Å3_per_atom": 13.55, "magnetic_order": "none", "dimensions_of_bonding": 3, "is_polar": false, "nearest_neighbours_Å": {"Co–Si": 2.22, "Fe–Si": 2.22, "Sc–Si": 2.95}, "neighbours": {"Sc": "8 Si at 2.95 Å, 4 Fe at 3.01 Å and 4 Co at 3.01 Å", "Fe": "4 Si at 2.22 Å, 4 Co at 2.70 Å and 4 Sc at 3.01 Å [distorted cuboctahedron]", "Co": "4 Si at 2.22 Å, 4 Fe at 2.70 Å and 4 Sc at 3.01 Å [distorted cuboctahedron]", "Si": "2 Fe at 2.22 Å, 2 Co at 2.22 Å, 1 Si at 2.40 Å and 4 Sc at 2.95 Å"}, "shortest_distances_of_other_pairs_Å": {"Sc–Sc": 3.81, "Fe–Fe": 3.81, "Co–Co": 3.81}, "lowest_mixture_of_other_formulas": [{"formula": "ScCo2Si2", "space_group": "I4/mmm", "share_of_atoms": 0.5, "formation_energy_eV_per_atom": -0.72, "structure_is_from": "the Materials Project"}, {"formula": "ScFe2Si2", "space_group": "Pbcm", "share_of_atoms": 0.5, "formation_energy_eV_per_atom": -0.567, "structure_is_from": "the Materials Project"}], "energy_above_that_mixture_meV_per_atom": 51}, "notes_on_the_results": {"notes": ["The formation energy is relative to hcp Sc (ferromagnetic in r²SCAN, unlike the real metal; the moments lower that metal by about 40 meV per Sc atom), ferromagnetic bcc Fe, ferromagnetic fcc Co (lower in r²SCAN than its usual form) and diamond Si.", "No lower state came from starting with parallel or opposed spins. The first, coarse run had moments, which died in the relaxation."]}, "run_times": {"relaxation_and_ground_state": ["The learned potential PET-OMat, first guess at the structure, which DFT may not use (5 atoms): 9 s on 4 vCPUs (AMD EPYC).", "r²SCAN single point, 13 runs: from 6 s (5 atoms, 512 k-points, light settings) to 45 s (10 atoms, 256 k-points, spin-polarised, light settings) on 4 vCPUs (AMD EPYC), summing to 3.9 min.", "r²SCAN single point, 2 runs (10 atoms, 256 k-points, spin-polarised, light settings): 16 to 20 s each on 16 vCPUs (AMD EPYC).", "r²SCAN relaxation, 4 runs (5 atoms, spin-polarised): from 27 s (576 k-points, 5 steps) to 45 s (512 k-points, 9 steps) on 4 vCPUs (AMD EPYC), summing to 2.4 min.", "r²SCAN relaxation, 4 runs (10 atoms, 240 k-points, spin-polarised): from 24 s (7 steps) to 36 s (8 steps) on 16 vCPUs (AMD EPYC), summing to 1.9 min.", "r²SCAN single point with band energies (5 atoms, 600 k-points, bands at 284 k-points): 19 s on 4 vCPUs (AMD EPYC).", "Together these used 66 vCPU-minutes."]}}